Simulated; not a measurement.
{"formula": "Na3Li3MgCl8", "space_group": "R-3m", "property": "effective masses", "method": {"name": "r²SCAN without spin–orbit coupling or phonons, as the bare bands' conductivity masses, averaged over each edge's carriers at 300 K", "program": "The DFT code and BoltzTraP2 26.3.1", "known_error": "We have no test on bands as narrow as its holes', whose masses depend strongly on the functional, and whose real carriers often hop as small polarons, while in our tests the electrons' masses of 12 semiconductors were 8% off HSE06's."}, "notes": ["A carrier's mass is the harmonic mean over directions.", "The distance to the next band is the least at one k-point, among the states within 0.1 eV of the edge.", "The remaining notes are on the crystal's structure and ground state.", "The gap of a halide in r²SCAN is typically 25 to 35% too narrow, by our tests."], "values": {"electron_mass_mₑ": 0.44, "electron_masses_by_direction_mₑ": {"in the ab plane": 0.45, "along c": 0.42}, "electron_density_of_states_mass_mₑ": 0.43, "effective_density_of_conduction_states_at_300_K_per_cm3": 7.1e+18, "conduction_bottom_at": "Γ", "distance_to_the_next_conduction_band_eV": 1.24, "hole_mass_mₑ": 3.1, "hole_masses_by_direction_mₑ": {"in the ab plane": 2.3, "along c": 10}, "hole_density_of_states_mass_mₑ": 8.3, "effective_density_of_valence_states_at_300_K_per_cm3": 6e+20, "valence_top_at": "Γ", "distance_to_the_next_valence_band_eV": 0.0}, "structure": {"cell": {"a": 7.467, "c": 19.074}, "sites": [["Na", "9d", 0.5, 0, 0.5], ["Li", "9e", 0.5, 0, 0], ["Mg", "3a", 0, 0, 0], ["Cl", "6c", 0, 0, 0.2571], ["Cl", "18h", 0.1612, 0.8388, 0.0736]], "relaxed_in": "r²SCAN", "starting_structure": "a calculated one from the Alexandria database"}, "ground_state": {"method": "r²SCAN", "program": "dft", "energy_above_hull_meV_per_atom": 8, "magnetic_order": "none"}, "notes_on_the_results": {"notes": ["Two bands meet at the valence top, to within 5 meV."]}, "run_times": {"this_property": ["r²SCAN single point with band energies, 3 runs (15 atoms, 3×3×3 k-mesh): from 4 s (bands at 10 k-points) to 14 s (bands at 32 k-points) on 4 vCPUs (Intel Xeon), summing to 23 s.", "r²SCAN single point with band energies, 4 runs (15 atoms, 3×3×3 k-mesh): from 9 s (bands at 320 k-points) to 17 s (bands at 177 k-points) on 16 vCPUs, summing to 57 s.", "BoltzTraP2, band interpolation and Boltzmann transport (15 atoms, 12 bands, 455 irreducible k-points): 14 s on 4 vCPUs (AMD EPYC).", "Together these used 18 vCPU-minutes."]}}